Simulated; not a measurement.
{"formula": "AgBiS2", "space_group": "R-3m", "property": "point defect", "of": {"defect": "Bi vacancy"}, "method": {"name": "r²SCAN supercell at one k-point, searched from several starting structures in PBEsol, corrected for its size, and set against HSE06's band edges", "program": "VASP 6.6.1, with our DFT code for the band edges and the permittivity, and pydefect 0.10.1 for the correction"}, "notes": ["Charges from +1 to −3 were calculated, in a supercell of 48 atoms whose images lie 10.5 Å apart. There, at one mean-value k-point, away from Γ, VASP relaxed 22 defect structures with PBEsol, and then, with r²SCAN, the best at each charge that the defect held. A relaxation stops, often at its first step in the second functional, once it is predicted to gain under 4 meV more in the first or 8 meV in the second, and that gain is counted. One that runs out of steps may have up to 50 meV left. The size correction (after Kumagai and Oba) uses a static permittivity of 34 to 116 by axis.", "Only the nearest neighbours are listed, so longer bonds may be left out.", "The remaining notes are on the crystal's structure and ground state.", "A measured crystal that otherwise matches it is reported with a distortion to a lower symmetry, which the calculated one lacks.", "A real form can lie above another if it is made at high pressure or temperature. DFT can also misrank two forms, as r²SCAN puts rutile above anatase, and hcp Co above bcc.", "r²SCAN puts Cu's and Ag's filled d levels too high, so such a compound's gap is typically 0.6 to 1.1 eV too narrow, and can close.", "With spin–orbit coupling a gap in r²SCAN is usually too narrow, so it needn't be nearer the real one than the gap without."], "caution": "Some of these results are doubtful; see the notes after them.", "values": {"host_band_gap_eV": 1.11, "stable_charges": [1, -3], "transition_levels": [{"charges": "+1/-3", "above_valence_band_eV": 0.24, "below_conduction_band_eV": 0.87}], "formation_energy_with_fermi_level_at_valence_band_top_eV": {"+1": 0.94, "-1": 1.82, "-3": 1.89}, "formation_energy_with_fermi_level_in_mid_gap_eV": 0.23, "growth_for_these_energies": {"favours_the_defect": "most", "chemical_potentials_from_elements_at_0_K_eV": {"Bi": -1.03}, "in_equilibrium_with": ["the phases into which the crystal would decompose, in its place", "solid Ag₂S from the Materials Project", "solid AgBi₃S₅ from the Materials Project", "solid AgS₂ (structure by analogy)"]}, "opposite_growth": {"chemical_potentials_from_elements_at_0_K_eV": {"Bi": -0.52}, "in_equilibrium_with": ["the phases into which the crystal would decompose, in its place", "elemental Ag", "solid Ag₂S from the Materials Project", "solid AgBi₃S₅ from the Materials Project"], "adds_to_formation_energy_eV": 0.51}}, "structure": {"cell": {"a": 4.027, "c": 19.014}, "sites": [["Ag", "3a", 0, 0, 0], ["Bi", "3b", 0, 0, 0.5], ["S", "6c", 0, 0, 0.2524]], "relaxed_in": "r²SCAN", "starting_structure": "a measured one from the Crystallography Open Database"}, "ground_state": {"method": "r²SCAN", "program": "our DFT code", "energy_above_hull_meV_per_atom": 10, "magnetic_order": "none"}, "notes_on_the_results": {"notes": ["Aligned by the mean electrostatic potential, HSE06's valence-band top lies 0.33 eV below r²SCAN's, and its conduction-band bottom level with r²SCAN's, whose gap is 0.77 eV with the supercell's settings. These values leave out spin–orbit coupling, which narrows the ground state's gap by 0.42 eV. Unless it is said below, a deep level stays put while those edges move, so its depth changes by that edge's shift.", "The level (+1/−3) takes more than one electron at once (negative U), and there the charge 0 lies 0.64 eV higher by a hydrogen-like estimate, −1 lies 0.40 eV higher and −2 lies 0.23 eV higher by a hydrogen-like estimate.", "At a charge of −3, its 6 nearest S (at first 2.84 Å away) move about 0.1 Å outwards. At a charge of +1, one S atom nearby moves 2.6 Å, into the empty site, and then has 2 S at 2.09 Å.", "At a charge of −1 it or the atoms near it can rearrange, but the best such structure that was found misses being stable by 0.40 eV where it comes nearest: one S atom nearby moves 1.1 Å towards the site, and then has 1 S at 2.11 Å, while one other S atom moves 1.0 Å towards the site.", "These energies put the crystal 8 meV per atom above its competing phases of other formulas, which is within the functional's error, so it is taken as level with them, which narrows the chemical potentials' range or fixes them.", "At a charge of +1 at least one starting structure didn't settle, or rearranged the whole cell, and is left out. At a charge of −1 or above, the vacancy's holes can bond the anions around it in many ways. So further starting structures brought those anions together, or moved one towards the empty site. The most promising new structures, if any, were also relaxed in r²SCAN, and count where it finds them clearly lower. A still lower one isn't ruled out.", "With the Fermi level less than 0.48 eV below the conduction-band bottom its energy is below zero, so it would form until it had pushed the Fermi level back.", "The remaining notes are on the crystal's structure and ground state.", "The crystal's relaxation began in space group P-3m1 with 12 atoms in the primitive cell, and ended within 0.03 Å of the higher symmetry of space group R-3m.", "The crystal lies 10 meV per atom above another structure of this formula, one from our own calculations in space group P3_121."], "on_the_method": {"known_error": "This sort of defect wasn't checked systematically, but donors' levels deeper than 0.1 eV were 0.4 eV from measured ones on average, and anion vacancies' 0.6 eV; formation energies were 0.5 eV off for Schottky and Frenkel pairs, nearly all in halides, and a like calculation of neutral oxygen vacancies was 0.8 eV off."}}, "run_times": {"this_property": ["Our DFT code, r²SCAN single point (4 atoms, 108 k-points): 5 s on 4 vCPUs (AMD EPYC).", "Our DFT code, HSE06 single point with band energies (4 atoms, 196 k-points, bands at 6 k-points): 70 s on 16 vCPUs (AMD EPYC).", "Our DFT code, HSE06 single point (4 atoms, 196 k-points): 15 s on 16 vCPUs (AMD EPYC).", "Our DFT code, r²SCAN single point with band energies (4 atoms, 196 k-points, bands at 4 k-points): 6 s on 4 vCPUs (AMD EPYC).", "Our DFT code, r²SCAN DFPT Γ-point phonons, permittivity and Born charges with their ground state (4 atoms, 196 k-points, 784-point k-mesh for the density and further k-points of its own for the field's response): 71 s on 4 vCPUs (AMD EPYC).", "Our DFT code, r²SCAN DFPT Γ-point phonons with their ground state (4 atoms, 864 k-points): 16 s on 16 vCPUs (AMD EPYC).", "pydefect, finite-size charge corrections, 23 runs: 2 s each on 4 vCPUs (Intel Xeon), summing to 46 s.", "Its runs, timed or not, include those on the perfect crystal, and any on an element, but not those behind its hull of competing phases."]}}